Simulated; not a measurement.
{"formula": "KSrRhO3", "space_group": "C2/m", "property": "magnetic ground state among collinear orders", "method": {"name": "r²SCAN", "program": "dft", "known_error": "On oxides and halides that come out as metals without a U in our tests, it told rightly whether a magnet has a net moment or is an antiferromagnet in 25 of 44, and gave moments to 32 of 38 that have no magnetic order. Its competing phases and elements may have used any of our builds. Put on one zero, their energies agreed within 0.13 meV per atom in nine of ten, but about one magnetic run in fifty ended in another state."}, "notes": ["The moments are spins alone, and a site's is that within a sphere whose radius is about 0.4 of its atom's shortest bond. That holds only a third to three quarters of a 4d or 5d ion's spin.", "A label such as O1 counts that element's sites, in the structure's order.", "Without a U, r²SCAN can turn an insulating oxide or halide with moments into a metal.", "r²SCAN can give a metal moments that are too large, or that the real one lacks, and can choose the wrong order."], "caution": "Some of these results are doubtful; see the notes after them.", "structure": {"cell": {"a": 13.381, "b": 3.941, "c": 7.575, "beta": 105.94}, "sites": [["K", "4i", 0.1452, 0, 0.0675], ["Sr", "4i", 0.1518, 0, 0.5792], ["Rh", "4i", 0.496, 0, 0.7298], ["O", "4i", 0.0041, 0, 0.2781], ["O", "4i", 0.3451, 0, 0.6439], ["O", "4i", 0.3552, 0, 0.206]], "relaxed_in": "r²SCAN", "starting_structure": "a calculated one from the Alexandria database"}, "values": {"magnetic_order": "antiferromagnetic", "kind_of_order_is_decided_in_this_method": true, "net_moment_μB_per_formula_unit": 0.0, "site_moments_μB": {"Rh": [1.0, -1.0], "O1": [0.22, -0.22], "O2": [0.19, -0.19], "O3": [0.24, -0.24]}, "list_of_orders": [{"order": "spins opposed in all of the Rh–Rh pairs at 3.52 Å, none at 3.94 Å, none at 4.07 Å and none at 6.83 Å", "energy_meV_per_magnetic_atom": -11.9}, {"order": "spins opposed in all of the Rh–Rh pairs at 3.52 Å, none at 3.94 Å, none at 4.07 Å and all at 6.83 Å", "energy_meV_per_magnetic_atom": -11.4}, {"order": "spins opposed in all of the Rh–Rh pairs at 3.52 Å, none at 3.94 Å, all at 4.07 Å and none at 6.83 Å", "energy_meV_per_magnetic_atom": -10.6}, {"order": "the ground state's order (spins opposed in all of the Rh–Rh pairs at 3.52 Å, none at 3.94 Å, all at 4.07 Å and all at 6.83 Å)", "energy_meV_per_magnetic_atom": -10.2}, {"order": "parallel spins", "energy_meV_per_magnetic_atom": 0}, {"order": "spins opposed in none of the Rh–Rh pairs at 3.52 Å, all at 3.94 Å, all at 4.07 Å and half at 6.83 Å", "energy_meV_per_magnetic_atom": 85}]}, "ground_state": {"method": "r²SCAN", "program": "dft", "energy_above_hull_meV_per_atom": 49}, "notes_on_the_results": {"notes": ["By their coarse meshes of k-points, the list's energies can be several meV off.", "Spins are opposed in all of the Rh–Rh pairs at 3.51 Å and in none at 3.94 Å. The spins form alternating (001) layers, 3.4 to 3.9 Å apart. The pairs that O bridges at over 140° are Rh–O–Rh at 3.94 Å (177°), all parallel.", "This is the lowest state found from 13 collinear starts. The list's distances and energies, per Rh, are from rougher runs with fewer k-points, on the structure relaxed from parallel spins. With the two compared states relaxed and with the full k-points, this state lies 14.8 meV per Rh below parallel spins. The order that is lowest in the list ends 1.2 meV per Rh above this one. The list leaves out further states, from −2.0 up.", "The ground state leaves out spin–orbit coupling, which is strong on Rh, and can change or remove the moments, and with them the order and any gap."]}}